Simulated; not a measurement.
{"property": "core-level binding energies and their shifts (XPS)", "surface": "bare Ge(100), with buckled dimers (p(2×2))", "species": "What this step leaves on the surface.", "step": "Dissociative adsorption, on bare Ge(100), with buckled dimers (p(2×2)): Hf(NMe₂)₄ dissociates at its bond to NMe₂", "equation": "Hf(NMe₂)₄ → Hf(NMe₂)₃* + NMe₂*", "notation": "A star marks what is bound to the surface. NMe₂ is dimethylamido.", "molecules": ["Hf(NMe₂)₄, tetrakis(dimethylamido)hafnium (TDMAH)"], "structure_from": "r²SCAN+rVV10 in our DFT code relaxed it, after a search with a learned potential. In that functional the step's energy is -2.65 eV, where a negative one is downhill. That doesn't show that the step occurs, and the product may have lower forms.", "series": ["Core levels after a step on several surfaces: Hf(NMe₂)₄ dissociates at its bond to NMe₂, changing the surface", "Core levels after a step on bare Ge(100), with buckled dimers (p(2×2)): M(NMe₂)₄ dissociates at its bond to NMe₂, changing the central atom M", "Core levels after a step on bare Ge(100), with buckled dimers (p(2×2)): HfL₄ dissociates at its bond to L, changing the ligand L", "Core levels after a step on bare Ge(100), with buckled dimers (p(2×2)): Hf(NMe₂)₄ loses one NMe₂ after another, the first as it arrives from the gas, changing the number of ligands already lost"], "slab": "The slab was cut from the bulk crystal, with 7 atomic layers and an H-capped back. The lowest 2 layers and their H are held. Here its cell has 56 Ge, 40 H, Hf, 8 C and 4 N in all, on 1.28 nm², which makes 0.78 of the added species per nm². The p(2×2) buckling stands in for the real face's closely related c(4×2).", "definition": "A binding energy is the energy that takes one electron out of that atom's core shell, with the other electrons relaxed and the nuclei held, as in the main line of an X-ray photoelectron spectrum (XPS). It counts from the clean face's vacuum level, with the substrate's own lines held where they are on the clean face, as spectra are aligned in practice. A measured spectrum counts from the sample's Fermi level, and so lies several eV lower, so it's the distances between the lines here, the substrate's included, that compare with one. A shift is this line less the other, so that a positive one is a higher binding energy. Its initial-state part is the change in the depth of the shell's Kohn–Sham level without a hole, and its final-state part is the rest, which is negative where the hole is better screened. Satellites, multiplets and vibrations are left out.", "method": "Plane-wave PAW DFT in VASP 6.6.1, in r²SCAN, HSE06 and PBEsol, all on that one structure, with a cutoff of 450 eV, real-space projectors, Gaussian smearing of 0.05 eV, a shifted 2×2 mesh, and the Coulomb kernel cut off across the vacuum. The PAW files are Ge_d, H, Hf_sv_GW, C and N_GW. Each energy is the difference of two self-consistent total energies, with and without the hole (ΔSCF). The hole is spherical and has no spin, and the rest of the core is frozen. The runs have no spin. The electron leaves the slab. Our own classical correction turns the thin slab, with a hole in every cell, into a thick solid with one hole. It treats the hole as a charge in a layered dielectric (after Komsa and Pasquarello, Phys. Rev. Lett. 110, 095505, 2013), whose permittivity is the slab's own answer to a field in r²SCAN. With a hole the bands' fillings are held, with few or no empty bands, so VASP's warnings of too few bands and of their order are expected. The energy is minimised until a step gains under 3 meV, or for at most 16 steps (twice, if those still gain over 30), in PBEsol from the ground state's orbitals, and then in each other functional from the last one's. That aims at the state which grows out of the ground state, though where the hole pulls an empty level down, electrons can drift into it. Ge's 3d shell is in the valence, so a hole in its 3p shell stands in for one in 3d. HSE06 took one point of that mesh, plus r²SCAN's change from there to the whole mesh. Charges are Bader's, from critic2, and count the hole's own. They're only a rough guide to a shift, since a hole makes its atom's basin swell, and the border between two atoms of one element moves easily. So a species' gain of Bader electrons overstates what the hole draws from the slab, most of all where its atom is bonded to the surface. A bond here is a distance within about 0.4 Å of the sum of two covalent radii.", "scale": "The calculation gives only differences, so each functional is made to match one measured line of each element, which no shift depends on: Hf 4f7/2 at 14.2 eV from the Fermi level in hafnium (as given by the X-Ray Data Booklet), with HSE06 made to match r²SCAN on HfCl4 gas instead; N 1s at 405.52 eV in NH3 gas (as given by Jana and Herbert, 2023); C 1s at 290.84 eV in CH4 gas (as given by Wang and Chong, 2025); Ge 3d5/2 at 36.85 eV in GeH4 gas (our estimate from the unresolved doublet's 36.9 eV in Perry and Jolly, 1973, on a later calibration). ", "known_errors": "Our lab check was on bare and ended faces of Si, Ge, diamond and SiC, small organic molecules on Si and Ge, and bare III–V faces. r²SCAN missed 31 measured shifts between two lines of one element in one sample by 0.12 eV on average, or 25% of their mean size (HSE06 by 0.12 eV and PBEsol by 0.14 eV), and by 0.6 at most, and had the right sign in 24 of the 25 of 0.2 eV or more. It missed 6 distances between lines of unlike elements by 0.17 eV on average, or 0.06% (HSE06 by 0.16 eV and PBEsol by 0.24 eV), and by 0.3 at most. In a change of those from one species or surface to another it missed by 0.23 eV, or 25% of the changes' mean size. That met our own marks. It had no case like this one, with such a species on this sort of substrate, so these values' errors may be larger. A transition metal's own line in a compound is less sure: r²SCAN missed 6 measured shifts of Ti, Cr, Fe and Co between gases by 0.45 eV on average, or 18% (HSE06 by 0.30 eV). The scale of Hf is set in a metallic crystal, and carries over to other materials less well. On such scales r²SCAN's binding energies of gases were off from measurements by -0.1 to +0.1 eV for Sn, -1.2 to -0.3 eV for Ti, -1.1 to -0.3 eV for Cr, +0.3 to +0.4 eV for Fe and +0.2 to +0.9 eV for Co (at most 0.3%), and no other element was tested. A distance between such a line and another element's has that error too, and shifts between like compounds should be surer. On the molecules by which we chose the PAW files, r²SCAN's shifts differed on average from those of all-electron PySCF, whose whole core relaxes, by 0.04 eV for Hf (2%; 3 molecules; 0.25 eV in the final-state part alone), 0.04 eV for N (1%; 8 molecules; 0.02 eV in the final-state part alone), 0.05 eV for C (1%; 10 molecules; 0.03 eV in the final-state part alone) and 0.04 eV for Ge (1%; 5 molecules; 0.10 eV in the final-state part alone). In tests on a few insulators and semiconductors, a line moved by 0.03 eV on average and 0.16 at most with the holes twice as far apart, at the same coverage (21 holes, in PBEsol); by 0.03 eV on average and 0.10 at most with a thicker slab (9 holes, in PBEsol); by 0.01 eV on average and 0.08 at most with a finer k-mesh (15 holes, in PBEsol); by 0.03 eV on average and 0.13 at most with a cutoff of 600 eV and exact projectors (9 holes, in r²SCAN). No shift of a surface species from a free molecule was checked against measurements, and such a one also has the error of the face's vacuum level. The lines are for this coverage, and include the field of the species in the other cells. In three PBEsol tests outside metals, a quarter of the coverage moved a line by 0.14 to 0.37 eV, or 14 to 27% of the species' change to the vacuum level. A line also depends on its structure: bonds 0.02 Å shorter moved one molecule's Hf 4f by 0.22 eV.", "substrate": {"about": "Its own lines are of a hole on one atom near the clean slab's middle, which is only 4 Å under its outermost atoms, moved by their initial-state shifts to the mean of that element's atoms there.", "binding_energy_eV": {"Ge 3d5/2": {"r²SCAN": 33.8, "HSE06": 33.82, "PBEsol": 33.82}}, "standard_deviation_of_those_atoms'_levels_in_r²SCAN_eV": {"Ge": 0.07}, "electronic_permittivity_in_the_slab's_middle_in_r²SCAN": 15.5, "change_of_the_vacuum_level_from_the_clean_face's_in_r²SCAN_eV": -1.29}, "lines": [{"line": "Hf 4f7/2", "atom": "Hf1", "which_is": "Hf in C6H18HfN3, bonded to 3 N, and to 2 Ge of the surface", "atoms_like_it_with_itself": 1, "bond_lengths_ang": {"N": [1.99, 1.99, 2.23], "surface Ge": [2.69, 3.2]}, "height_over_the_clean_face's_outermost_heavy_atom_ang": 1.5, "doubt": "Its energy was slow to settle, probably as electrons drifted into a level that the hole pulls down. So every functional's value may include some or all of that transfer, and a measured line may be split, or lie higher. ", "binding_energy_eV": {"r²SCAN": 20.7, "HSE06": 20.63, "PBEsol": 20.37}, "shifts": [{"from": "free Hf(NMe2)4's Hf bonded to 4 N", "eV": {"r²SCAN": 0.51, "HSE06": 0.45, "PBEsol": 0.45}, "initial-state_part_in_r²SCAN_eV": 2.47, "final-state_part_in_r²SCAN_eV": -1.96}], "in_r²SCAN": {"bader_charge_without_and_with_the_hole_e": [2.13, 1.93], "species'_gain_of_bader_electrons_with_the_hole": 0.65, "correction_for_the_hole's_images_already_included_eV": 2.63}}, {"line": "N 1s", "atom": "N2", "which_is": "N in C6H18HfN3, bonded to 2 C and Hf, and to Ge of the surface", "atoms_like_it_with_itself": 1, "bond_lengths_ang": {"C": [1.47, 1.47], "Hf": [2.23], "surface Ge": [2.03]}, "height_over_the_clean_face's_outermost_heavy_atom_ang": 1.2, "binding_energy_eV": {"r²SCAN": 403.9, "HSE06": 403.93, "PBEsol": 403.97}, "shifts": [{"from": "free Hf(NMe2)4's N bonded to 2 C and Hf", "eV": {"r²SCAN": 0.95, "HSE06": 0.93, "PBEsol": 0.84}, "initial-state_part_in_r²SCAN_eV": 2.92, "final-state_part_in_r²SCAN_eV": -1.97}], "in_r²SCAN": {"bader_charge_without_and_with_the_hole_e": [-1.32, -1.23], "species'_gain_of_bader_electrons_with_the_hole": 0.35, "correction_for_the_hole's_images_already_included_eV": 2.55}}, {"line": "C 1s", "atom": "C3", "which_is": "C in C6H18HfN3, bonded to 3 H and N", "atoms_like_it_with_itself": 6, "bond_lengths_ang": {"H": [1.09, 1.1, 1.11], "N": [1.45]}, "height_over_the_clean_face's_outermost_heavy_atom_ang": 1.6, "binding_energy_eV": {"r²SCAN": 290.63, "HSE06": 290.63, "PBEsol": 290.49}, "shifts": [{"from": "free Hf(NMe2)4's C bonded to 3 H and N (the mean of 8 such atoms, at 290.92 eV in r²SCAN, which lie from 290.85 to 290.98)", "eV": {"r²SCAN": -0.29, "HSE06": -0.31, "PBEsol": -0.4}, "initial-state_part_in_r²SCAN_eV": 1.51, "final-state_part_in_r²SCAN_eV": -1.8}], "in_r²SCAN": {"bader_charge_without_and_with_the_hole_e": [0.38, -0.75], "species'_gain_of_bader_electrons_with_the_hole": 0.18, "range_of_the_like_atoms'_initial-state_shifts_from_this_one_eV": [-0.21, 0.14], "correction_for_the_hole's_images_already_included_eV": 2.67}}, {"line": "N 1s", "atom": "N4", "which_is": "N in C2H6N, bonded to 2 C, and to Ge of the surface", "atoms_like_it_with_itself": 1, "bond_lengths_ang": {"C": [1.45, 1.45], "surface Ge": [1.88]}, "height_over_the_clean_face's_outermost_heavy_atom_ang": 1.3, "binding_energy_eV": {"r²SCAN": 402.57, "HSE06": 402.54, "PBEsol": 402.69}, "shifts": [{"from": "free Hf(NMe2)4's N bonded to 2 C and Hf", "eV": {"r²SCAN": -0.39, "HSE06": -0.47, "PBEsol": -0.44}, "initial-state_part_in_r²SCAN_eV": 1.38, "final-state_part_in_r²SCAN_eV": -1.77}], "in_r²SCAN": {"bader_charge_without_and_with_the_hole_e": [-1.28, -1.2], "species'_gain_of_bader_electrons_with_the_hole": 0.32, "correction_for_the_hole's_images_already_included_eV": 2.57}}, {"line": "N 1s", "atom": "N5", "which_is": "N in C6H18HfN3, bonded to 2 C and Hf", "atoms_like_it_with_itself": 2, "bond_lengths_ang": {"C": [1.45, 1.45], "Hf": [1.99]}, "height_over_the_clean_face's_outermost_heavy_atom_ang": 3.2, "binding_energy_eV": {"r²SCAN": 403.25, "HSE06": 403.22, "PBEsol": 403.36}, "shifts": [{"from": "free Hf(NMe2)4's N bonded to 2 C and Hf", "eV": {"r²SCAN": 0.29, "HSE06": 0.22, "PBEsol": 0.23}, "initial-state_part_in_r²SCAN_eV": 1.87, "final-state_part_in_r²SCAN_eV": -1.58}], "in_r²SCAN": {"bader_charge_without_and_with_the_hole_e": [-1.29, -1.2], "species'_gain_of_bader_electrons_with_the_hole": 0.34, "range_of_the_like_atoms'_initial-state_shifts_from_this_one_eV": [0.0, 0.1], "correction_for_the_hole's_images_already_included_eV": 2.88}}, {"line": "C 1s", "atom": "C6", "which_is": "C in C2H6N, bonded to 3 H and N", "atoms_like_it_with_itself": 2, "bond_lengths_ang": {"H": [1.09, 1.1, 1.1], "N": [1.45]}, "height_over_the_clean_face's_outermost_heavy_atom_ang": 1.5, "binding_energy_eV": {"r²SCAN": 290.03, "HSE06": 289.99, "PBEsol": 289.94}, "shifts": [{"from": "free Hf(NMe2)4's C bonded to 3 H and N (the mean of 8 such atoms, at 290.92 eV in r²SCAN, which lie from 290.85 to 290.98)", "eV": {"r²SCAN": -0.89, "HSE06": -0.95, "PBEsol": -0.95}, "initial-state_part_in_r²SCAN_eV": 0.81, "final-state_part_in_r²SCAN_eV": -1.7}], "in_r²SCAN": {"bader_charge_without_and_with_the_hole_e": [0.35, -0.77], "species'_gain_of_bader_electrons_with_the_hole": 0.19, "range_of_the_like_atoms'_initial-state_shifts_from_this_one_eV": [0.0, 0.07], "correction_for_the_hole's_images_already_included_eV": 2.63}}, {"line": "Ge 3d5/2", "atom": "Ge7", "which_is": "surface Ge bonded to 4 Ge, and to Hf of the species", "atoms_like_it_with_itself": 1, "bond_lengths_ang": {"Ge": [2.45, 2.49, 2.51, 2.53], "species Hf": [3.2]}, "height_over_the_clean_face's_outermost_heavy_atom_ang": -1.7, "binding_energy_eV": {"r²SCAN": 33.73, "HSE06": 33.77, "PBEsol": 33.74}, "shifts": [{"from": "the substrate's own line", "eV": {"r²SCAN": -0.07, "HSE06": -0.05, "PBEsol": -0.08}, "initial-state_part_in_r²SCAN_eV": -0.04, "final-state_part_in_r²SCAN_eV": -0.03}], "in_r²SCAN": {"bader_charge_without_and_with_the_hole_e": [-0.22, -0.53], "correction_for_the_hole's_images_already_included_eV": 2.35}}, {"line": "Ge 3d5/2", "atom": "Ge8", "which_is": "surface Ge bonded to 3 Ge, and to Hf of the species", "atoms_like_it_with_itself": 1, "bond_lengths_ang": {"Ge": [2.46, 2.51, 2.53], "species Hf": [2.69]}, "height_over_the_clean_face's_outermost_heavy_atom_ang": -0.3, "binding_energy_eV": {"r²SCAN": 33.45, "HSE06": 33.51, "PBEsol": 33.5}, "shifts": [{"from": "the substrate's own line", "eV": {"r²SCAN": -0.35, "HSE06": -0.31, "PBEsol": -0.33}, "initial-state_part_in_r²SCAN_eV": -0.33, "final-state_part_in_r²SCAN_eV": -0.02}], "in_r²SCAN": {"bader_charge_without_and_with_the_hole_e": [-0.37, -0.62], "correction_for_the_hole's_images_already_included_eV": 2.38}}, {"line": "Ge 3d5/2", "atom": "Ge9", "which_is": "surface Ge bonded to 3 Ge, and to N of the species", "atoms_like_it_with_itself": 2, "bond_lengths_ang": {"Ge": [2.46, 2.48, 2.51], "species N": [1.88]}, "height_over_the_clean_face's_outermost_heavy_atom_ang": -0.5, "binding_energy_eV": {"r²SCAN": 33.88, "HSE06": 33.93, "PBEsol": 33.88}, "shifts": [{"from": "the substrate's own line", "eV": {"r²SCAN": 0.08, "HSE06": 0.1, "PBEsol": 0.06}, "initial-state_part_in_r²SCAN_eV": -0.07, "final-state_part_in_r²SCAN_eV": 0.15}], "in_r²SCAN": {"bader_charge_without_and_with_the_hole_e": [0.52, 0.27], "range_of_the_like_atoms'_initial-state_shifts_from_this_one_eV": [0.0, 0.29], "correction_for_the_hole's_images_already_included_eV": 2.39}}], "agreement_of_the_functionals": {"shifts_whose_sign_they_agree_on": 7, "shifts_whose_sign_they_disagree_on": 0, "other_shifts_within_0.1_eV_of_zero_in_one_or_more": 2, "their_mean_span": "0.07 eV, or 16% of the shifts' mean size"}, "clean_face's_top_atoms'_binding_energies_in_r²SCAN_eV": ["Ge bonded to 3 Ge, 0.0 Å deep: 33.29", "Ge bonded to 4 Ge, 1.6 Å deep: 33.65", "Ge bonded to 3 Ge, 0.8 Å deep: 33.86"], "structure": {"about": "In Å, with z along the outward normal. The atoms with lines are numbered, and the rest of the species and the slab's nearest atoms follow.", "cell_ang": [[11.313, 0.0, 0.0], [0.0, 11.313, 0.0], [0.0, 0.0, 25.0]], "atoms": ["Hf1 0.00 0.00 0.00", "N2 1.63 1.49 -0.27", "C3 -3.04 0.60 0.11", "N4 1.72 -3.94 -0.19", "N5 0.54 -0.84 1.72", "C6 2.96 -4.66 0.00", "Ge7 0.35 -0.07 -3.18", "Ge8 -0.60 -1.94 -1.76", "Ge9 1.23 -3.65 -1.98", "C 0.67 -4.47 0.67", "H 3.30 -4.57 1.04", "H 2.89 -5.74 -0.23", "H 3.75 -4.24 -0.64", "H 0.44 -5.53 0.46", "H -0.25 -3.90 0.54", "H 0.98 -4.41 1.72", "C 0.96 2.78 -0.51", "C 2.66 1.67 0.77", "H 1.67 3.54 -0.86", "H 0.19 2.67 -1.28", "H 0.49 3.16 0.40", "H 3.25 0.76 0.86", "H 2.19 1.89 1.73", "H 3.33 2.49 0.50", "N -1.69 0.90 0.55", "C -1.65 1.92 1.58", "H -3.04 -0.12 -0.70", "H -3.54 1.52 -0.24", "H -3.64 0.20 0.94", "H -0.65 2.01 2.00", "H -1.95 2.90 1.19", "H -2.33 1.66 2.41", "C -0.20 -0.99 2.96", "C 1.88 -1.41 1.84", "H -1.21 -0.57 2.85", "H -0.30 -2.04 3.23", "H 0.30 -0.48 3.79", "H 2.41 -1.39 0.87", "H 2.48 -0.85 2.57", "H 1.84 -2.46 2.14", "Ge 2.39 0.84 -2.04", "Ge 1.76 -1.36 -4.71", "Ge -2.43 -2.78 -3.17", "Ge 3.13 -2.60 -3.12", "Ge 0.15 -5.59 -3.09", "Ge -1.11 1.49 -4.47", "Ge -4.66 2.16 -2.39", "Ge -1.62 4.77 -1.55", "Ge 3.29 2.88 -3.16", "Ge 4.14 -0.98 -1.48", "Ge -6.33 3.84 -1.55", "Ge -2.52 3.04 -3.14", "Ge -5.55 0.02 -3.13"]}, "run_times": ["the ground state of a slab in VASP, in PBEsol and then r²SCAN, with its answer to a field (109 atoms): 1,613 s on 16 vCPUs (Intel Xeon).", "the ground state of a slab in VASP, in PBEsol and then r²SCAN and then HSE06 (109 atoms): 4,035 s on 16 vCPUs (Intel Xeon).", "a core hole of a slab in VASP, in PBEsol and then r²SCAN, 9 runs (109 atoms): 627 to 1,329 s each on 16 vCPUs (AMD EPYC, Intel Xeon).", "a core hole of a slab in VASP, in PBEsol and then r²SCAN and then HSE06, 9 runs (109 atoms): 1,621 to 3,633 s each on 16 vCPUs (AMD EPYC, Intel Xeon)."]}